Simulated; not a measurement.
{"formula": "SrLa2Rh9", "space_group": "R-3m", "property": "electric field gradients and quadrupole couplings", "method": {"name": "r²SCAN", "program": "dft", "known_error": "In our tests on 74 crystals, 83 quadrupole couplings of various elements lay typically 10% from the measured ones, and within 25% four times in five, though small ones can be far off."}, "notes": ["The gradients are for atoms at rest. Vzz is the tensor's principal value of largest size. A coupling is the size of eQVzz/h, for the isotope's tabulated quadrupole moment Q (Stone, IAEA, INDC(NDS)-0833, 2021). A site's number counts its element's sites in the structure's order."], "caution": "Some of these results are doubtful; see the notes after them.", "values": {"sites": {"Sr": {"Vzz_1e21_V_per_m2": 6.73, "asymmetry": 0.0, "isotope": "87Sr", "quadrupole_coupling_size_MHz": 49.7, "highest_NQR_line_MHz": 8.28}, "La": {"Vzz_1e21_V_per_m2": 1.57, "asymmetry": 0.0, "Vzz_axis": "along c", "isotope": "139La", "quadrupole_coupling_size_MHz": 7.84, "highest_NQR_line_MHz": 1.68}, "Rh1": {"Vzz_1e21_V_per_m2": -5.79, "asymmetry": 0.0}, "Rh2": {"Vzz_1e21_V_per_m2": 0.7, "asymmetry": 0.0}, "Rh3": {"Vzz_1e21_V_per_m2": -3.16, "asymmetry": 0.14}}}, "structure": {"cell": {"a": 5.34, "c": 26.401}, "sites": [["Sr", "3a", 0, 0, 0], ["La", "6c", 0, 0, 0.1373], ["Rh", "3b", 0, 0, 0.5], ["Rh", "6c", 0, 0, 0.3319], ["Rh", "18h", 0.1652, 0.8348, 0.4141]], "relaxed_in": "r²SCAN", "starting_structure": "a calculated one from the Alexandria database"}, "ground_state": {"method": "r²SCAN", "program": "dft", "energy_above_hull_meV_per_atom": 11, "magnetic_order": "none"}, "notes_on_the_results": {"notes": ["At Sr, Rh1, Rh2 and Rh3, a coarser mesh of k-points may change the gradient by up to a quarter, or by 0.04 × 10²¹ V/m² where it is small."]}, "run_times": {"this_property": ["r²SCAN single point with electric field gradients (12 atoms, 864 k-points): 19 s on 16 vCPUs (AMD EPYC).", "r²SCAN single point with electric field gradients (12 atoms, 500 k-points): 27 s on 4 vCPUs (AMD EPYC).", "Together these used 6.9 vCPU-minutes."]}}